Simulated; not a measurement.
{"material": "amorphous Hf₅₅Lu₃₄Al₁₁ oxide", "nominal_atomic_percent": {"Al": 3.96, "Hf": 19.82, "Lu": 12.25, "O": 63.96}, "how_its_cells_were_made": "The learned potential PET-MAD-S 1.6 cooled 6 melts of about 99 atoms (starting temperature 4100 to 4500 K) at 91 to 99 K/ps, with its pressure corrected to DFT's, to 45% of their starting temperature, and then to 300 K in a few ps. VASP, in r²SCAN+rVV10 without spin, then relaxed each glass's atoms and volume at 0 K. Springs kept the hot anions from pairing. So fast a quench leaves more disorder than a real glass has, and the composition may really crystallise or unmix.", "cell": "Number 3 of 6. One cell's values scatter about the glass's.", "atoms_in_the_cell": {"Al": 4, "Hf": 19, "Lu": 12, "O": 62}, "structure": {"method": "A learned potential's quench, last relaxed in r²SCAN+rVV10 by our DFT code.", "cubic_cell_side_angstrom": 10.578, "positions_angstrom": {"Al": [[8.3, 2.52, 1.94], [9.22, 2.62, 6.14], [9.3, 6.05, 8.78], [2.59, 10.32, 3.72]], "Hf": [[0.13, 7.64, 3.62], [7.95, 2.89, 9.26], [5.72, 5.04, 1.53], [10.22, 4.7, 1.32], [3.01, 0.22, 6.62], [8.55, 10.06, 8.97], [4.79, 2.37, 9.36], [5.82, 5.22, 5.15], [2.01, 5.38, 9.1], [5.03, 2.14, 3.01], [10.53, 10.35, 1.1], [5.44, 9.03, 8.93], [0.88, 5.38, 6.07], [2.88, 7.61, 0.84], [6.7, 10.53, 0.89], [0.17, 10.13, 5.76], [6.41, 5.73, 8.72], [0.86, 2.15, 8.89], [3.46, 3.82, 6.73]], "Lu": [[5.14, 8.52, 3.33], [6.16, 1.99, 6.08], [7.95, 10.13, 3.81], [8.41, 7.61, 0.88], [3.43, 7.7, 6.4], [8.68, 4.99, 4.3], [2.65, 3.39, 0.93], [0.9, 2.54, 3.83], [0.98, 9.16, 8.84], [2.86, 5.67, 3.36], [3.5, 0.16, 0.8], [7.9, 8.12, 6.37]], "O": [[0.61, 1.32, 2.05], [1.67, 8.97, 6.67], [5.34, 4.65, 7.1], [2.52, 1.66, 9.94], [3.76, 9.72, 5.0], [9.41, 2.31, 7.89], [2.33, 4.17, 5.04], [4.45, 6.73, 2.09], [4.5, 6.63, 4.8], [1.3, 0.63, 7.64], [10.35, 0.64, 9.8], [9.4, 6.16, 2.52], [7.0, 8.91, 2.17], [9.96, 6.41, 5.15], [2.99, 5.5, 0.35], [1.49, 3.6, 7.53], [0.23, 5.98, 7.94], [2.74, 5.79, 7.16], [3.21, 9.19, 2.44], [7.38, 6.11, 5.82], [10.31, 3.79, 5.41], [3.86, 9.5, 7.83], [4.17, 4.09, 2.51], [0.88, 3.92, 10.21], [8.35, 0.75, 1.96], [1.47, 6.96, 2.21], [1.03, 9.45, 3.96], [8.2, 4.71, 8.43], [9.69, 8.88, 2.23], [4.38, 8.72, 0.06], [9.7, 8.85, 10.14], [6.68, 5.37, 3.26], [7.17, 9.05, 10.18], [6.12, 3.92, 9.97], [9.74, 9.44, 7.46], [6.46, 2.15, 8.18], [4.87, 3.27, 4.96], [1.77, 0.9, 5.1], [7.99, 7.16, 8.41], [5.23, 7.23, 8.01], [9.52, 1.12, 5.23], [5.24, 0.23, 2.17], [6.98, 9.76, 7.67], [9.36, 8.9, 4.93], [9.69, 6.06, 10.48], [9.44, 3.42, 2.92], [1.66, 9.53, 0.38], [8.88, 3.36, 0.47], [6.64, 3.05, 2.07], [5.21, 0.37, 9.9], [1.79, 6.84, 4.88], [4.5, 2.3, 0.8], [2.05, 7.38, 9.47], [6.61, 6.28, 0.15], [6.41, 1.12, 4.22], [7.7, 3.35, 5.62], [4.06, 1.86, 7.2], [3.57, 3.96, 8.93], [6.61, 8.85, 4.87], [1.33, 4.2, 2.43], [3.07, 1.38, 2.95], [7.8, 1.02, 10.08]]}}, "density": {"method": "The volume that VASP's r²SCAN+rVV10 gave after the learned potential's quench.", "known_error": "It was 4% from the measured density (root mean square) in 45 oxide glasses and dense films.", "g_per_cm3": 9.25}, "thermal_conductivity": {"method": "Calculated by the harmonic theory of Allen and Feldman, in r²SCAN+rVV10 without spin, by our plane-wave PAW DFT code. That relaxed the cell's atoms again at its volume, to 0.003 eV/Å, and found its force constants by perturbation theory, at 500 eV and Γ. They were interpolated to 4×4×4 wavevectors, with the long-ranged forces of the Born charges. A mode's diffusivity sums its couplings to the others by the heat flux, and we gave that sum's delta function a Gaussian's standard deviation of 1.2 meV, which is four spacings of the lower half of the modes. The modes have Bose–Einstein statistics, and the structure is frozen at every temperature. Anharmonicity, the long free paths of sound waves, any electrons' heat and a film's interfaces are left out.", "known_error": "It usually reads low, and it failed its check on films. For about 55 bulk oxide glasses at room temperature, it gave a median 0.8 of the measured value, and 0.65 to 1.1 for eight in ten. About a quarter of those were measured as diffusivities, which we multiplied by our own heat capacities. For 19 oxide and nitride films the median was 0.8 too, but that range was 0.5 to 1.6, and it predicted the changes between one laboratory's films no better than assuming none. In–Zn and In–Ga–Zn oxides read 0.45 to 0.75, and no oxide of Hf or Zr could be checked. Other temperatures are nearly unchecked, and the cold values can be much lower still, as Si₃N₄'s was at 100 K.", "at_300_k_w_per_m_k": 0.817, "along_x_y_and_z_at_300_k_w_per_m_k": [0.816, 0.806, 0.827], "by_temperature_w_per_m_k": {"100 K": 0.4, "150 K": 0.552, "200 K": 0.67, "250 K": 0.756, "300 K": 0.817, "400 K": 0.892, "500 K": 0.934, "600 K": 0.959}}, "dielectric_response": {"method": "Perturbation theory in r²SCAN+rVV10 by our DFT code, on a shifted 2×2×2 mesh, with the ions' part from the harmonic modes at Γ. One soft mode can dominate that part in a cell.", "known_error": "These weren't themselves checked against measurements. In 356 oxide cells both constants were a median 2% above those of a method in VASP, whose static constant erred by about 25% against measured oxides. That one was 1.6 to 1.8 times too high for five of nine films with much La or Zr, and only 0.4 to 0.6 of the four highest measured constants, those of Nb₂O₅, SrTa₂O₆, LaLuO₃ and a bismuth borate.", "electronic_dielectric_constant": 4.18, "static_dielectric_constant": 19.0, "mean_born_charges_e": {"Al": 2.89, "Hf": 4.88, "Lu": 3.75, "O": -2.41}}, "run_times": ["r²SCAN+rVV10 relaxation, perturbation theory with a field and Allen–Feldman sums in our DFT code (97 atoms): 684 s on 16 vCPUs (AMD EPYC)."]}